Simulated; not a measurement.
{"formula": "Zr4Rh3Cu", "space_group": "Pmmm", "property": "electric field gradients and quadrupole couplings", "method": {"name": "r²SCAN", "program": "dft", "known_error": "In our tests on 74 crystals, 83 quadrupole couplings of various elements lay typically 10% from the measured ones, and within 25% four times in five, though small ones can be far off."}, "notes": ["The gradients are for atoms at rest. Vzz is the tensor's principal value of largest size. A coupling is the size of eQVzz/h, for the isotope's tabulated quadrupole moment Q (Stone, IAEA, INDC(NDS)-0833, 2021). A site's number counts its element's sites in the structure's order."], "caution": "Some of these results are doubtful; see the notes after them.", "structure": {"cell": {"a": 3.319, "b": 4.58, "c": 9.241}, "sites": [["Zr", "1a", 0, 0, 0], ["Zr", "1c", 0, 0, 0.5], ["Zr", "2r", 0, 0.5, 0.2529], ["Rh", "1f", 0.5, 0.5, 0], ["Rh", "2s", 0.5, 0, 0.246], ["Cu", "1h", 0.5, 0.5, 0.5]], "relaxed_in": "r²SCAN", "starting_structure": "a calculated one from the Alexandria database"}, "values": {"sites": {"Zr1": {"Vzz_1e21_V_per_m2": -0.72, "asymmetry": 0.76, "isotope": "91Zr", "quadrupole_coupling_size_MHz": 3.08, "highest_NQR_line_MHz": 0.848}, "Zr2": {"Vzz_1e21_V_per_m2": -2.91, "asymmetry": 0.81, "isotope": "91Zr", "quadrupole_coupling_size_MHz": 12.4, "highest_NQR_line_MHz": 3.38}, "Zr3": {"Vzz_1e21_V_per_m2": 1.59, "asymmetry": 0.55, "isotope": "91Zr", "quadrupole_coupling_size_MHz": 6.77, "highest_NQR_line_MHz": 1.93}, "Rh1": {"Vzz_1e21_V_per_m2": -1.98, "asymmetry": 0.68}, "Rh2": {"Vzz_1e21_V_per_m2": 2.48, "asymmetry": 0.51}, "Cu": {"Vzz_1e21_V_per_m2": -2.64, "asymmetry": 0.09, "Vzz_axis": "along a", "isotope": "63Cu", "quadrupole_coupling_size_MHz": 14.0, "highest_NQR_line_MHz": 7.02}}}, "ground_state": {"method": "r²SCAN", "program": "dft", "energy_above_hull_meV_per_atom": 60, "magnetic_order": "none"}, "notes_on_the_results": {"notes": ["By Löwdin's projections, Cu's d orbitals hold 9.67 electrons, and dxy + dx²−y² − (dxz + dyz)/2 − dz² is 0.00, with z along the axis of Vzz. These counts move charge from anions to cations, so they compare only between sites with like neighbours, and to about 0.03 electron. A positive imbalance makes Vzz more positive, but uneven p orbitals, which aren't counted, often outweigh it.", "At Zr1, Zr2, Zr3, Rh1 and Rh2, a coarser mesh of k-points may change the gradient by up to a quarter, or by 0.04 × 10²¹ V/m² where it is small.", "Where the asymmetry is near 1, Vzz's sign and axis say little."]}, "run_times": {"this_property": ["r²SCAN single point with electric field gradients, 2 runs (8 atoms): 11 s (1,300 k-points) and 27 s (2,808 k-points) on 16 vCPUs (AMD EPYC).", "r²SCAN single point (8 atoms, 616 k-points): 38 s on 4 vCPUs (AMD EPYC).", "Together these used 13 vCPU-minutes."]}}